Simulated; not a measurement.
{"formula": "InSn2Bi", "space_group": "Pmmn", "property": "plasma frequency and Fermi velocity", "method": {"name": "r²SCAN+rVV10", "program": "The DFT code and BoltzTraP2 26.3.1", "known_error": "In our tests on 28 metals, its plasma frequencies missed the measured ones by 13% in the median and were mostly too high, most of all in the magnets Fe and FeSn, at 1.7 and 2.6 times the measured."}, "notes": ["BoltzTraP2 interpolated the bands from 5118 irreducible k-points. The sums over the Fermi surface are at 300 K, without spin–orbit coupling. The plasma frequency is Drude's, unscreened. All electrons are taken to have one mean free path λ, which isn't calculated. Correlations that make electrons heavier are left out."], "structure": {"origin_choice": 2, "cell": {"a": 3.284, "b": 6.121, "c": 11.2}, "sites": [["In", "2a", 0.25, 0.25, 0.134], ["Sn", "2a", 0.25, 0.25, 0.6181], ["Sn", "2b", 0.25, 0.75, 0.6238], ["Bi", "2b", 0.25, 0.75, 0.1221]], "relaxed_in": "r²SCAN+rVV10", "starting_structure": "a calculated one from the Alexandria database"}, "values": {"plasma_frequency_eV": 7.29, "rms_fermi_velocity_1e5_m_per_s": 11.4, "resistivity_times_mean_free_path_1e-16_ohm_m2": 11.0, "lowest_plasma_frequency_eV": 6.89, "highest_plasma_frequency_eV": 7.73, "resistivity_times_mean_free_path_along_best_axis_1e-16_ohm_m2": 9.81, "resistivity_times_mean_free_path_along_worst_axis_1e-16_ohm_m2": 12.9}, "ground_state": {"method": "r²SCAN+rVV10", "program": "dft", "energy_above_hull_meV_per_atom": 68, "magnetic_order": "none"}, "notes_on_the_results": {"notes": ["The plasma frequency is 7.73 eV along a, 7.23 along b and 6.89 along c, with a root mean square of 7.29.", "The resistivity times λ is 9.81 × 10⁻¹⁶ Ω m² along a, 10.8 along b and 12.9 along c, with a harmonic mean of 11.0.", "The remaining notes are on the crystal's structure and ground state.", "The crystal's relaxation began in space group P2_1/m with 8 atoms in the primitive cell, and ended within 0.03 Å of the higher symmetry of space group Pmmn."]}, "run_times": {"this_property": ["r²SCAN+rVV10 single point with band energies, 11 runs (8 atoms, 192 k-points): from 12 s (bands at 102 k-points) to 51 s (bands at 1,706 k-points) on 16 vCPUs (AMD EPYC), summing to 5.0 min.", "BoltzTraP2, band interpolation and Boltzmann transport, 4 runs (8 atoms, 12 bands): from 18 s (255 irreducible k-points) to 47 s (1,808 irreducible k-points) on 4 vCPUs, summing to 1.9 min.", "BoltzTraP2, band interpolation and Boltzmann transport (8 atoms, 12 bands, 5,118 irreducible k-points): 80 s on 32 vCPUs (Intel Xeon).", "Together these used 2.2 vCPU-hours."]}}